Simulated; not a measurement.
{"formula": "LaPd3B", "space_group": "P4mm", "property": "orbital make-up of the electronic states", "method": {"name": "r²SCAN, with Löwdin's projections of the states", "program": "our DFT code", "known_error": "In our tests on 61 crystals, our DFT code and VASP agreed within 0.05 eV on a centre and 1 point on a share nine times in ten, but another choice of orbitals often changes a share by 10 to 60% of itself, and typically moves a centre by 0.1 eV, or by 0.3 for an early metal's d and 0.7 for a metal's p."}, "notes": ["Our DFT code projects the states on free atoms' orbitals, made orthogonal by Löwdin's method, and our own script averages over energy, so counts and shares are approximate.", "A shell's centre is the mean energy of the middle 80% of its filled states, over all its element's atoms, and its marks are the means around their 10% and 90% points. Its count includes its share of the bonds, so a formally empty shell has one too.", "Energies are from the Fermi level, and states are counted down to −12 eV, or −17 for La 5d and B 2p. A shell may have gaps between its marks, so its centre is a mean and needn't be a level. Weight in a distant band can pull a mark far out, and the centre too.", "Densities of states are of both spins, and are converged to about 5%, except beside narrow peaks and in dips. Those at the Fermi level are averaged over about 0.1 eV, so beside a steep edge they take in its tail.", "The rest of the states lies in shells that aren't named, such as most elements' outer s, or in no orbital, as between the atoms. Most metals' empty p shells aren't projected on, so their neighbours' counts and shares take in part of that weight.", "The d shell of La is wide enough to take in part of the neighbours' states, so its weight in the filled states and at the Fermi level can be too high.", "The f shell of La is empty in the free atom, so its count is mixed in from other states, and its weight in the filled states and at the Fermi level depends much on the projection."], "values": {"filled_shells": {"La 5d": {"electrons_per_atom": 1.9, "centre_eV": -3.46, "lower_mark_eV": -6.2, "upper_mark_eV": -0.9}, "La 4f": {"electrons_per_atom": 0.2, "centre_eV": -2.8, "lower_mark_eV": -5.0, "upper_mark_eV": -0.7}, "Pd 4d": {"electrons_per_atom": 9.2, "centre_eV": -3.85, "lower_mark_eV": -5.5, "upper_mark_eV": -2.4}, "B 2p": {"electrons_per_atom": 2.4, "centre_eV": -3.82, "lower_mark_eV": -6.0, "upper_mark_eV": -0.9}}, "states_at_the_fermi_level_per_eV_per_atom": 0.19, "mean_states_per_eV_per_atom_in_ranges_from_the_fermi_level": {"−1.5 to 0 eV": 0.29, "−0.3 to 0 eV": 0.13, "0 to 0.3 eV": 0.45, "0 to 1.5 eV": 0.62}, "shares_at_the_fermi_level_percent": {"Pd 4d": 28, "La 5d": 28, "B 2p": 22, "La 4f": 3, "the rest": 19}, "states_at_the_fermi_level_per_eV_per_atom_of_its_element": {"La 5d": 0.27, "La 4f": 0.033, "Pd 4d": 0.091, "B 2p": 0.21}}, "structure": {"cell": {"a": 4.06, "c": 5.039}, "sites": [["La", "1a", 0, 0, 0], ["Pd", "1b", 0.5, 0.5, 0.1127], ["Pd", "2c", 0.5, 0, 0.508], ["B", "1b", 0.5, 0.5, 0.6817]], "relaxed_in": "r²SCAN", "starting_structure": "a calculated one from the Open Quantum Materials Database"}, "ground_state": {"method": "r²SCAN", "program": "our DFT code", "energy_above_hull_meV_per_atom": 48, "magnetic_order": "none"}, "notes_on_the_results": {"notes": ["Within 1.5 eV of the Fermi level the density of states, per eV and atom and averaged over about 0.1 eV, is highest (0.89) at +1.40 eV. Within 1.5 eV of the Fermi level it is lowest (0.13) at −0.15 eV."]}, "run_times": {"this_property": ["Our DFT code, r²SCAN single point with density of states (5 atoms, 567 k-points, 3,328-point k-mesh for the density of states): 39 s on 4 vCPUs (AMD EPYC)."]}}